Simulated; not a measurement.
{"formula": "AgMnSe2", "space_group": "P-3m1", "property": "band gap", "method": {"name": "HSE06, without phonons or spin–orbit coupling", "program": "dft", "known_error": "In our tests HSE06 and r²SCAN disagreed on which magnets are half-metals, as on Co₂MnSi and Co₂FeSi, and we have no test of one spin's gap against measurement."}, "notes": ["HSE06 exaggerates a metal's splitting of the spins, and can make a half-metal of one that really has no such gap, or no moments.", "The calculation keeps the crystal's symmetry, so it could miss a gap that needs orbitals or charges to order, or atoms to pair.", "The remaining notes are on the crystal's structure and ground state.", "Without a U, r²SCAN can turn an insulating sulfide or selenide with moments into a metal, as r²SCAN did GaV₄S₈ in our tests, though most such metals had no gap in HSE06 either.", "r²SCAN can give a metal moments that are too large, or that the real one lacks, and can choose the wrong order."], "caution": "The crystal's structure or ground state is in some doubt; see the notes after the results.", "values": {"band_gap_eV": 0.0, "gap_of_one_spin_eV": 2.34}, "structure": {"cell": {"a": 3.82, "c": 6.427}, "sites": [["Ag", "1a", 0, 0, 0], ["Mn", "1b", 0, 0, 0.5], ["Se", "2d", "1/3", "2/3", 0.2766]], "relaxed_in": "r²SCAN", "starting_structure": "a calculated one from the Alexandria database"}, "ground_state": {"method": "r²SCAN", "program": "dft", "energy_above_hull_meV_per_atom": 26, "band_gap_eV": 0.0, "magnetic_order": "ferromagnetic"}, "notes_on_the_results": {"notes": ["It is a half-metal in HSE06: the minority spin has a gap of 2.34 eV, with the Fermi level about 0.4 eV above the gap's lower edge.", "In r²SCAN it is a half-metal too.", "The remaining notes are on the crystal's structure and ground state.", "The Mn ions lie on a symmetry axis and, by a rough count from the net moment, may have their d level partly filled, and no run started from a Jahn–Teller distortion that alternates from ion to ion. So r²SCAN could have missed a gap that needs such a distortion, or an order of the orbitals or charges."]}, "run_times": {"this_property": ["HSE06 single point with band energies, 2 runs (4 atoms, 240 k-points, bands at 7 k-points, spin-polarised): 30 to 50 s each on 16 vCPUs.", "PBEsol+U single point, 2 runs (4 atoms, 36 k-points, spin-polarised): 5 to 7 s each on 4 vCPUs (Intel Xeon).", "PBEsol+U search for the lowest filling of the orbitals (4 atoms, 36 k-points, spin-polarised, light settings): 4 s on 4 vCPUs (Intel Xeon).", "Together these used 22 vCPU-minutes."]}}